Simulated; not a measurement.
{"formula": "Rb3CrNp3Se8", "space_group": "R-3m", "property": "relaxed structure and formation energy", "method": {"name": "r²SCAN+rVV10", "program": "dft", "known_error": "On compounds of Pa to Cm in our tests, with or without rVV10, it missed over 50 measured formation enthalpies by 0.07 to 0.08 eV per atom and 147 volumes by 2.2% on average."}, "notes": ["A learned potential took the relaxation's first steps, and DFT finished it. No distortion of lower symmetry was looked for, except any that an order of spins or orbitals brings, so the crystal may be unstable against one.", "The values with spin–orbit coupling rest on a further run, with no atom moved and the spins started along c. All the others leave it out. With Pa to Cm we haven't tested the coupling's effect on the formation energy against measurement, and it can differ much between functionals and between programs.", "The hull is built from a list of measured and predicted phases of these elements, in the same method. Most of those were relaxed by a learned potential and then loosely by DFT, which in a few left the potential's cell as it was.", "In our tests the cohesive energies of 22 transition metals missed by 0.4 eV per atom on average, and a compound carries its elements' errors in proportion.", "In our tests the cohesive energies of Th to Cm missed by up to 1 eV per atom.", "The states at the Fermi level are averaged over about 0.1 eV.", "A label such as Se1 counts that element's sites, in the structure's order.", "The formation energy is relative to bcc Rb, antiferromagnetic bcc Cr, α-Np and trigonal Se.", "Our list of phases has no other structure of this formula, so none was compared.", "A partly filled 5f shell has several states in r²SCAN, and a calculation can end in one that is up to 0.1 eV per atom above the lowest, with another gap and another ranking of the magnetic orders.", "The moments on neptunium are the spins alone, without the orbital moment, which opposes the spin and is usually as large or larger. The real moments on neptunium, and their order, may be quite different, or they may vanish.", "Neptunium has no stable isotope, so this crystal is radioactive.", "r²SCAN puts the filled 5f levels of neptunium too high and the empty ones too low, which can close a gap, and then makes its magnetic order unreliable.", "Without a U, r²SCAN+rVV10 can turn an insulating sulfide or selenide with moments into a metal, as r²SCAN did GaV₄S₈ in our tests, though most such metals had no gap in HSE06 either.", "r²SCAN+rVV10 can give a metal moments that are too large, or that the real one lacks, and can choose the wrong order."], "caution": "Some of these results are doubtful; see the notes after them.", "structure": {"cell": {"a": 8.233, "c": 24.276}, "sites": [["Rb", "9d", 0.5, 0, 0.5], ["Cr", "3a", 0, 0, 0], ["Np", "9e", 0.5, 0, 0], ["Se", "6c", 0, 0, 0.2657], ["Se", "18h", 0.1547, 0.8453, 0.0619]], "relaxed_in": "r²SCAN+rVV10", "before_relaxation": {"source": "a calculated one from the Alexandria database", "space_group": "R-3m", "cell": {"a": 8.27, "c": 24.474}, "sites": [["Rb", "9d", 0.5, 0, 0.5], ["Cr", "3a", 0, 0, 0], ["Np", "9e", 0.5, 0, 0], ["Se", "6c", 0, 0, 0.2674], ["Se", "18h", 0.1568, 0.8432, 0.0605]]}}, "values": {"formation_energy_eV_per_atom": -1.548, "energy_above_hull_meV_per_atom": 43, "cohesive_energy_eV_per_atom": 4.39, "band_gap_eV": 0.0, "states_at_fermi_level_per_eV_per_atom": 0.18, "unenhanced_sommerfeld_coefficient_mJ_per_K2_per_mol_of_atoms": 0.42, "density_g_per_cm3": 5.77, "volume_Å3_per_atom": 31.67, "magnetic_order": "ferromagnetic", "kind_of_order_is_decided_in_this_method": false, "net_moment_μB_per_formula_unit": 14.0, "formation_energy_with_spin_orbit_eV_per_atom": -1.497, "band_gap_with_spin_orbit_eV": 0.0, "states_at_fermi_level_with_spin_orbit_per_eV_per_atom": 0.6, "dimensions_of_bonding": 3, "is_polar": false, "nearest_neighbours_Å": {"Cr–Se": 2.67, "Np–Se": 2.89, "Rb–Se": 3.38}, "neighbours": {"Rb": "6 Se (2 at 3.38 and 4 at 3.43 Å)", "Cr": "6 Se at 2.67 Å [CrSe₆ octahedron]", "Np": "6 Se at 2.89 Å [NpSe₆ octahedron, angles 80 to 100°]", "Se1": "3 Np at 2.89 Å and 3 Rb at 3.38 Å", "Se2": "1 Cr at 2.67 Å, 2 Np at 2.89 Å and 2 Rb at 3.43 Å"}, "lowest_mixture_of_other_formulas": [{"formula": "RbNpSe2", "space_group": "R-3m", "share_of_atoms": 0.66, "formation_energy_eV_per_atom": -1.794, "structure_is_from": "Alexandria"}, {"formula": "RbCr3Se5", "space_group": "C2/m", "share_of_atoms": 0.2, "formation_energy_eV_per_atom": -1.002, "structure_is_by_analogy": true}, {"formula": "RbNp2Se6", "space_group": "Immm", "share_of_atoms": 0.114, "formation_energy_eV_per_atom": -1.401, "structure_is_by_analogy": true}, {"formula": "Np3Se5", "space_group": "Pnma", "share_of_atoms": 0.025, "formation_energy_eV_per_atom": -1.8, "structure_is_from": "the Materials Project"}], "energy_above_that_mixture_meV_per_atom": 43}, "notes_on_the_results": {"notes": ["Through its 6 Se, Cr shares edges with 6 Np. Through its 6 Se, Np shares edges with 2 Cr and 4 Np. That count leaves out Rb.", "The magnetic order is undecided, since the lowest states are too close to rank with confidence.", "The Cr ions lie on a symmetry axis and, by a rough count from the net moment, may have their d level partly filled, and no run started from a Jahn–Teller distortion that alternates from ion to ion. So r²SCAN+rVV10 could have missed a gap that needs such a distortion, or an order of the orbitals or charges.", "Spin–orbit coupling's change in the states at the Fermi level is so large that it may come from a sharp peak in the density of states, and is then unreliable."]}, "run_times": {"relaxation_and_ground_state": ["The learned potential PET-OMat, first guess at the structure, which DFT may not use (15 atoms): 11 s on 4 vCPUs (AMD EPYC).", "r²SCAN+rVV10 single point (15 atoms, 25 k-points, spin-polarised): 4.3 min on 4 vCPUs (Intel Xeon).", "r²SCAN+rVV10 single point, 14 runs (spin-polarised): from 55 s (15 atoms, 108 k-points, light settings) to 40 min (60 atoms, 64 k-points, light settings) on 16 vCPUs, summing to 72 min.", "r²SCAN+rVV10 relaxation (15 atoms, 108 k-points, spin-polarised, 6 steps): 5.3 min on 16 vCPUs (Intel Xeon).", "r²SCAN+rVV10 single point with band energies, 2 runs (15 atoms, 200 k-points, spin-polarised): 71 s (bands at 65 k-points) and 2.1 min (bands at 3 k-points) on 16 vCPUs.", "r²SCAN+rVV10 single point with density of states (15 atoms, 50 k-points, 400-point k-mesh for the density of states, spin-polarised): 2.0 min on 16 vCPUs (Intel Xeon).", "r²SCAN+rVV10+SOC single point with density of states (15 atoms, 50 k-points, 400-point k-mesh for the density of states): 16 min on 16 vCPUs (Intel Xeon).", "Together these used 27 vCPU-hours."]}}